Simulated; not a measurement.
{"formula": "Cs3MnI5", "space_group": "I4/mcm", "property": "orbital make-up of the electronic states", "method": {"name": "r²SCAN+U+rVV10 (U = 1.7 eV on Mn), with Löwdin's projections of the states", "program": "our DFT code", "known_error": "In our tests on eleven compounds of Cr to Ni, VASP's U, which acts on other orbitals than our DFT code's, gave the d states 1 to 9 points more of the valence edge, in one made the lowest empty state another band's, and moved the d states' centre up by up to 0.4 eV and the anion's p down by up to 0.6 in the five where those were compared, while another choice of orbitals often changes a share by 10 to 60% of itself."}, "notes": ["Our DFT code projects the states on free atoms' orbitals, made orthogonal by Löwdin's method, and our own script averages over energy, so counts and shares are approximate.", "A shell's centre is the mean energy of the middle 80% of its filled states, over all its element's atoms, and its marks are the means around their 10% and 90% points. Its count includes its share of the bonds, so a formally empty shell has one too.", "Energies are from the valence-band top, and states are counted down to −12 eV, or −17 for Cs 5p and I 5p. A shell may have gaps between its marks, so its centre is a mean and needn't be a level. Weight in a distant band can pull a mark far out, and the centre too.", "The U lowers the filled states of the shell that it acts on and raises the empty ones, so these figures depend on its size.", "The shares of the highest filled and the lowest empty state are means over any states that are degenerate with them. Those within 0.3 eV can differ, since a flatter band nearby can outweigh that state.", "The rest of the states lies in shells that aren't named, such as most elements' outer s, or in no orbital, as between the atoms. Most metals' empty p shells aren't projected on, so their neighbours' counts and shares take in part of that weight.", "The empty d shell of Cs isn't projected on, so the other atoms' shares take in part of that weight.", "These states are calculated without spin–orbit coupling, which would split Cs 5p and I 5p.", "The remaining notes are on the crystal's structure and ground state.", "In our tests on five chlorides and bromides, the gap in r²SCAN with a U was up to 1.5 eV too narrow.", "With spin–orbit coupling a gap in r²SCAN+U+rVV10 is usually too narrow, so it needn't be nearer the real one than the gap without.", "r²SCAN+U+rVV10 can choose the wrong magnetic order, or give one to a crystal that really has none."], "caution": "The crystal's structure or ground state is in some doubt; see the notes after the results.", "values": {"filled_shells": {"Cs 5p": {"electrons_per_atom": 6.0, "centre_eV": -7.4, "lower_mark_eV": -7.6, "upper_mark_eV": -7.3}, "Mn 3d": {"electrons_per_atom": 5.3, "centre_eV": -3.64, "lower_mark_eV": -4.0, "upper_mark_eV": -1.3}, "I 5p": {"electrons_per_atom": 5.7, "centre_eV": -1.19, "lower_mark_eV": -2.5, "upper_mark_eV": -0.2}}, "shares_within_0.3_eV_of_the_valence_band_top_percent": {"I 5p": 96, "Mn 3d": 1, "the rest": 3}, "shares_within_0.3_eV_of_the_conduction_band_bottom_percent": {"Mn 3d": 81, "I 5p": 5, "the rest": 14}, "shares_of_the_highest_filled_state_percent": {"I 5p": 99, "the rest": 1}, "shares_of_the_lowest_empty_state_percent": {"Mn 3d": 65, "I 5p": 4, "the rest": 32}, "other_spins_edge_below_the_valence_band_top_eV": 0.01, "other_spins_edge_above_the_conduction_band_bottom_eV": 0.4, "top_and_bottom_have_opposite_spins": false}, "structure": {"cell": {"a": 10.031, "c": 16.565}, "sites": [["Cs", "4a", 0, 0, 0.25], ["Cs", "8h", 0.1512, 0.6512, 0], ["Mn", "4b", 0, 0.5, 0.25], ["I", "4c", 0, 0, 0], ["I", "16l", 0.1524, 0.6524, 0.3478]], "relaxed_in": "r²SCAN+U+rVV10 (U = 1.7 eV on Mn)", "starting_structure": "a calculated one from the Materials Project"}, "ground_state": {"method": "r²SCAN+U+rVV10", "program": "our DFT code", "energy_above_hull_meV_per_atom": 0, "magnetic_order": "ferromagnetic", "kind_of_order_is_decided_in_this_method": false}, "notes_on_the_results": {"notes": ["The highest energy at which Cs 5p holds most of the states is −7.17 eV, and the next band begins 3.20 eV above that.", "The remaining notes are on the crystal's structure and ground state.", "The magnetic order is undecided, since the lowest states are too close to rank with confidence. The spins lie 7.1 Å or more apart and hardly couple, so they would be paramagnetic at all but the lowest temperatures.", "The gap depends on the order: in r²SCAN+U+rVV10 and on the same k-points, another state, with opposed spins and no net moment, has a gap that is 0.14 eV wider."]}, "run_times": {"this_property": ["Our DFT code, r²SCAN+U+rVV10 single point with density of states (18 atoms, 3×3×3 k-mesh, 7×7×7 k-mesh for the density of states, spin-polarised): 2.0 min on 16 vCPUs (AMD EPYC)."]}}